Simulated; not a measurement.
{"material": "amorphous Y₃₉Hf₃₁Zr₃₀ oxynitride with 29% N", "nominal_atomic_percent": {"Hf": 12.03, "N": 17.74, "O": 43.44, "Y": 15.14, "Zr": 11.64}, "how_its_cells_were_made": "The learned potential PET-MAD-S 1.6 cooled 6 melts of about 100 atoms (starting temperature 4400 to 4500 K) at 98 to 290 K/ps, with its pressure corrected to DFT's, to 45% of their starting temperature, and then to 300 K in a few ps. VASP, in r²SCAN+rVV10 without spin, then relaxed each glass's atoms and volume at 0 K. Springs kept the hot anions from pairing. So fast a quench leaves more disorder than a real glass has, and the composition may really crystallise or unmix.", "cell": "Number 1 of 6. One cell's values scatter about the glass's.", "atoms_in_the_cell": {"Hf": 12, "N": 17, "O": 43, "Y": 15, "Zr": 11}, "structure": {"method": "A learned potential's quench, last relaxed in r²SCAN+rVV10 by our DFT code.", "cubic_cell_side_angstrom": 11.035, "positions_angstrom": {"Hf": [[1.5, 3.31, 2.79], [5.99, 10.64, 4.54], [2.41, 6.06, 6.17], [6.99, 7.85, 10.43], [10.35, 3.54, 8.75], [2.01, 9.04, 7.78], [0.21, 5.08, 0.32], [9.36, 4.9, 3.06], [7.94, 2.36, 5.81], [4.24, 5.04, 2.38], [5.07, 2.52, 10.75], [7.49, 4.91, 10.93]], "N": [[5.73, 9.19, 0.36], [4.6, 10.21, 3.09], [5.98, 9.2, 5.98], [9.38, 7.36, 6.8], [10.4, 9.1, 3.29], [2.77, 5.14, 4.04], [5.42, 1.02, 9.31], [6.63, 6.59, 6.53], [7.41, 9.49, 3.29], [9.55, 4.95, 10.09], [3.05, 10.82, 7.97], [6.32, 6.05, 9.69], [9.58, 1.78, 9.23], [8.61, 6.63, 4.09], [10.5, 6.3, 1.95], [9.82, 1.65, 5.56], [6.88, 1.03, 6.94]], "O": [[5.06, 6.71, 3.1], [4.04, 5.91, 7.47], [8.41, 3.86, 1.59], [1.66, 2.32, 4.57], [8.69, 8.11, 9.3], [7.08, 1.3, 4.3], [1.41, 6.91, 7.71], [2.04, 4.16, 6.57], [3.89, 6.35, 0.75], [6.9, 3.18, 9.85], [10.2, 4.54, 6.95], [4.24, 0.72, 5.23], [9.11, 9.85, 5.82], [7.61, 3.9, 7.11], [7.88, 0.34, 10.76], [0.04, 3.19, 1.45], [5.7, 4.06, 1.08], [3.31, 1.43, 10.88], [0.68, 2.12, 7.56], [6.22, 8.86, 8.65], [10.77, 0.05, 0.63], [0.25, 9.32, 8.76], [3.52, 8.21, 8.99], [2.94, 9.95, 0.74], [3.36, 2.64, 2.43], [4.28, 2.73, 7.19], [5.63, 1.25, 1.37], [8.63, 10.52, 8.26], [8.17, 3.94, 4.44], [0.87, 9.69, 6.04], [1.94, 4.96, 1.63], [7.67, 6.62, 1.01], [1.91, 0.16, 2.96], [8.38, 1.06, 2.17], [8.49, 9.07, 0.74], [4.02, 3.91, 9.65], [0.01, 4.33, 3.97], [2.24, 8.21, 2.93], [3.25, 8.18, 6.15], [1.06, 3.83, 9.76], [0.82, 6.85, 5.05], [1.03, 6.61, 10.42], [5.3, 3.89, 3.83]], "Y": [[4.21, 8.28, 1.75], [0.96, 9.74, 1.72], [4.21, 10.21, 9.94], [2.53, 2.43, 8.8], [9.19, 11.02, 3.86], [10.47, 0.26, 7.25], [9.55, 1.86, 0.55], [10.5, 6.94, 8.75], [9.61, 10.03, 10.15], [2.79, 10.04, 4.68], [3.12, 6.1, 9.78], [3.69, 3.07, 5.06], [6.5, 7.55, 4.38], [6.78, 2.79, 2.68], [5.74, 4.56, 8.09]], "Zr": [[0.3, 3.16, 5.8], [3.58, 0.61, 1.86], [8.38, 5.64, 6.1], [5.03, 7.82, 7.35], [7.5, 1.24, 8.93], [1.33, 6.44, 3.15], [8.99, 7.9, 2.35], [10.44, 8.33, 5.28], [6.94, 10.49, 1.38], [7.93, 8.85, 7.29], [4.86, 0.8, 7.28]]}}, "density": {"method": "The volume that VASP's r²SCAN+rVV10 gave after the learned potential's quench.", "known_error": "It was 4% from the measured density (root mean square) in 45 oxide glasses and dense films.", "g_per_cm3": 6.68}, "thermal_conductivity": {"method": "Calculated by the harmonic theory of Allen and Feldman, in r²SCAN+rVV10 without spin, by our plane-wave PAW DFT code. That relaxed the cell's atoms again at its volume, to 0.003 eV/Å, and found its force constants by perturbation theory, at 500 eV and Γ. They were interpolated to 4×4×4 wavevectors, with the long-ranged forces of the Born charges. A mode's diffusivity sums its couplings to the others by the heat flux, and we gave that sum's delta function a Gaussian's standard deviation of 1.1 meV, which is four spacings of the lower half of the modes. The modes have Bose–Einstein statistics, and the structure is frozen at every temperature. Anharmonicity, the long free paths of sound waves, any electrons' heat and a film's interfaces are left out.", "known_error": "It usually reads low, and it failed its check on films. For about 55 bulk oxide glasses at room temperature, it gave a median 0.8 of the measured value, and 0.65 to 1.1 for eight in ten. About a quarter of those were measured as diffusivities, which we multiplied by our own heat capacities. For 19 oxide and nitride films the median was 0.8 too, but that range was 0.5 to 1.6, and it predicted the changes between one laboratory's films no better than assuming none. In–Zn and In–Ga–Zn oxides read 0.45 to 0.75, and no oxide of Hf or Zr could be checked. Other temperatures are nearly unchecked, and the cold values can be much lower still, as Si₃N₄'s was at 100 K.", "at_300_k_w_per_m_k": 0.86, "along_x_y_and_z_at_300_k_w_per_m_k": [0.883, 0.817, 0.881], "by_temperature_w_per_m_k": {"100 K": 0.436, "150 K": 0.602, "200 K": 0.721, "250 K": 0.803, "300 K": 0.86, "400 K": 0.93, "500 K": 0.968, "600 K": 0.99}}, "dielectric_response": {"method": "Perturbation theory in r²SCAN+rVV10 by our DFT code, on a shifted 2×2×2 mesh, with the ions' part from the harmonic modes at Γ. One soft mode can dominate that part in a cell.", "known_error": "These weren't themselves checked against measurements. In 356 oxide cells both constants were a median 2% above those of a method in VASP, whose static constant erred by about 25% against measured oxides. That one was 1.6 to 1.8 times too high for five of nine films with much La or Zr, and only 0.4 to 0.6 of the four highest measured constants, those of Nb₂O₅, SrTa₂O₆, LaLuO₃ and a bismuth borate.", "electronic_dielectric_constant": 5.09, "static_dielectric_constant": 24.6, "mean_born_charges_e": {"Hf": 4.76, "N": -3.19, "O": -2.65, "Y": 3.88, "Zr": 4.82}}, "notes_on_the_results": {"remarks": ["1 of the 6 melts showed Bragg peaks at first, and ended amorphous only when cooled again, faster."]}, "run_times": ["r²SCAN+rVV10 relaxation, perturbation theory with a field and Allen–Feldman sums in our DFT code (98 atoms): 573 s on 16 vCPUs (AMD EPYC)."]}